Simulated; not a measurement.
{"formula": "Cs2Au2TiTe4", "space_group": "C222", "property": "band gap", "method": {"name": "HSE06, without phonons or spin–orbit coupling, but for the values that name the coupling", "program": "dft", "known_error": "In our tests on 150 semiconductors to which it gave 1 to 4 eV, HSE06 missed the measured gap by 0.3 eV on average, and was up to about 1 eV too narrow in ionic ones."}, "notes": ["The change that spin–orbit coupling makes to the gap is from HSE06 made self-consistent with it.", "Coordinates of k are in the reciprocal axes of the conventional cell."], "values": {"band_gap_eV": 1.33, "gap_type": "indirect", "valence_top_at": "zone-boundary point k = (0.5, 0.5, 0.5)", "conduction_bottom_at": "zone-boundary point k = (0, 1, 0)", "least_direct_gap_eV": 1.89, "least_direct_gap_at": "zone-boundary point k = (0, 1, 0)", "band_gap_with_spin_orbit_eV": 1.31, "least_direct_gap_with_spin_orbit_eV": 1.88}, "structure": {"cell": {"a": 6.373, "b": 15.081, "c": 6.364}, "sites": [["Cs", "4k", 0.25, 0.25, 0.2618], ["Au", "2a", 0, 0, 0], ["Au", "2c", 0.5, 0, 0.5], ["Ti", "2b", 0, 0.5, 0], ["Te", "8l", 0.238, 0.396, 0.7633]], "relaxed_in": "r²SCAN+rVV10", "starting_structure": "a calculated one from the Open Quantum Materials Database"}, "ground_state": {"method": "r²SCAN+rVV10", "program": "dft", "energy_above_hull_meV_per_atom": 0, "band_gap_eV": 0.94, "band_gap_with_spin_orbit_eV": 0.93, "magnetic_order": "none"}, "run_times": {"this_property": ["HSE06 single point with band energies, 2 runs (9 atoms): 12 s (3×3×3 k-mesh, bands at 3 k-points) and 53 s (75 k-points, bands at 5 k-points) on 16 vCPUs.", "HSE06 single point (9 atoms, 75 k-points): 30 s on 16 vCPUs (Intel Xeon).", "HSE06+SOC single point with band energies (9 atoms, 3×3×3 k-mesh, bands at 3 k-points): 2.4 min on 32 vCPUs (Intel Xeon).", "Together these used 1.7 vCPU-hours."]}}